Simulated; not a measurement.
{"formula": "LaCo2GeP", "space_group": "I4mm", "property": "magnetic ground state among collinear orders", "method": {"name": "r²SCAN", "program": "dft", "known_error": "On metals of V to Ni other than oxides and halides in our tests, it told rightly whether a magnet has a net moment or is an antiferromagnet in 82 of 96, made strong magnets' net moments 14% too large on average, and gave moments to 13 of 22 that have no magnetic order. Its competing phases and elements may have used one too. Put on one zero, their energies agreed within 0.13 meV per atom in nine of ten, but about one magnetic run in fifty ended in another state."}, "notes": ["The moments are spins alone, and a site's is that within a sphere whose radius is about 0.4 of its atom's shortest bond.", "Moments that are too large can reverse the polarisation's sign, as they do in iron.", "In our tests r²SCAN made most magnetic metals' net moments too large, a few by over half. A weak moment can be several times too large, and even a large one may not be real."], "caution": "Some of these results are doubtful; see the notes after them.", "structure": {"cell": {"a": 4.034, "c": 10.037}, "sites": [["La", "2a", 0, 0, 0], ["Co", "4b", 0, 0.5, 0.2392], ["Ge", "2a", 0, 0, 0.3585], ["P", "2a", 0, 0, 0.6433]], "relaxed_in": "r²SCAN", "starting_structure": "a calculated one from the Open Quantum Materials Database"}, "values": {"magnetic_order": "ferromagnetic", "kind_of_order_is_decided_in_this_method": true, "net_moment_μB_per_formula_unit": 1.74, "magnetisation_T": 0.25, "site_moments_μB": {"Co": 0.91}, "spin_polarisation_at_fermi_level_percent": -10, "list_of_orders": [{"order": "parallel spins", "energy_meV_per_magnetic_atom": 0}, {"order": "spins opposed in none of the Co–Co pairs at 2.85 Å and all at 5.02 Å", "energy_meV_per_magnetic_atom": 9.6}, {"order": "spins opposed in 1/4 of the Co–Co pairs at 2.85 Å and none at 5.02 Å", "energy_meV_per_magnetic_atom": 49}, {"order": "spins opposed in half of the Co–Co pairs at 2.85 Å and all at 5.02 Å", "energy_meV_per_magnetic_atom": 62}, {"order": "spins opposed in all of the Co–Co pairs at 2.85 Å and none at 5.02 Å", "energy_meV_per_magnetic_atom": 146}]}, "ground_state": {"method": "r²SCAN", "program": "dft", "energy_above_hull_meV_per_atom": 0}, "notes_on_the_results": {"notes": ["By their coarse meshes of k-points, the list's energies can be several meV off.", "The polarisation is averaged over about 0.1 eV, and is negative since it favours the minority spin.", "This is the lowest state found from ten collinear starts. The list's distances and energies, per Co, are from rougher runs with fewer k-points, on the structure relaxed from parallel spins. With the full k-points, and relaxed only where that promised a gain, the best other state lies 8.9 meV per Co higher. The list leaves out further states, from +64 up."]}}